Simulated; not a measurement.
{"formula": "Rb2(N3)I", "space_group": "P4/mbm", "property": "refractive index and optical absorption", "method": {"name": "r²SCAN+rVV10 by independent particles, moved to HSE06's gap, without excitons, local fields, phonons or spin–orbit coupling", "program": "dft", "known_error": "In our tests on 54 crystals with direct gaps over 1.2 eV, it missed the refractive index measured below the gap by 3% on average, while Abbe numbers were about a quarter too high, and absorption near the edge was often only half the measured."}, "notes": ["Local fields, which are strong in a molecule or a molecular ion, would lower the index most along its bonds, and can halve the birefringence. If p, d or f levels of I form a band edge, spin–orbit coupling mixes them, which can brighten a weak or forbidden transition, though not one that parity forbids, and can shrink the spread between polarisations.", "The onsets rest on HSE06's gap, which is too narrow in such halides, and leave out excitons, which lower a real edge and so take back part of that error. In our tests on five, that gap lay from 1.5 eV under the measured edge of absorption to 0.3 above it.", "The remaining notes are on the crystal's structure and ground state.", "r²SCAN makes azides too stable beside N₂. So an azide can seem stable though the real one would release energy by giving off N₂.", "The gap in r²SCAN+rVV10 is typically 20 to 30% too narrow, by our tests.", "With spin–orbit coupling a gap in r²SCAN+rVV10 is usually too narrow, so it needn't be nearer the real one than the gap without."], "caution": "Some of these results are doubtful; see the notes after them.", "values": {"refractive_index_at_long_wavelengths": 1.77, "electronic_permittivity": 3.13, "refractive_index_at_589_nm": 1.81, "refractive_index_at_589_nm_by_polarisation": {"across c": 1.88, "along c": 1.67}, "birefringence_at_long_wavelengths": 0.188, "birefringence_at_589_nm": 0.209, "abbe_number": 29, "onset_of_direct_absorption_at_1_per_μm_eV": 5.62, "onset_above_band_gap_eV": 0.31, "onset_of_direct_absorption_at_10_per_μm_eV": 5.88, "direct_absorption_at_589_nm_per_μm": 0, "efficiency_of_an_ideal_solar_cell_0.5_μm_thick_by_direct_absorption_percent": 0.0}, "structure": {"cell": {"a": 6.218, "c": 7.924}, "sites": [["Rb", "4e", 0, 0, 0.2631], ["N", "2c", 0, 0.5, 0.5], ["N", "4h", 0.1339, 0.6339, 0.5], ["I", "2d", 0, 0.5, 0]], "relaxed_in": "r²SCAN+rVV10", "starting_structure": "a calculated one from the Materials Project"}, "ground_state": {"method": "r²SCAN+rVV10", "program": "dft", "energy_above_hull_meV_per_atom": 0, "magnetic_order": "none"}, "notes_on_the_results": {"notes": ["Every transition is moved up by 0.73 eV, which makes the least direct gap 5.45 eV, as in HSE06. The band gap in HSE06 is 5.32 eV, and without phonons nothing is absorbed between the two.", "The transition across r²SCAN+rVV10's least direct gap, at Z, is forbidden or nearly so: its Kane energy 2|p|²/m is under 0.01 eV. The first transition at that point whose mean Kane energy is 1 eV or more lies 0.31 eV higher.", "Some polarisation reaches 1 per μm at 5.61 eV, and at 6.17 eV all of them do, a spread of 0.56 eV. By axis, it is first reached at 5.61 eV across c and 6.17 eV along c.", "Up to 12 eV, the mean ε₂, smoothed, has peaks of 8.8 at 6.5 eV, 4.2 at 8.1 eV and 1.7 at 10.6 eV.", "Spin–orbit coupling, which is left out, narrows the least direct gap by 0.34 eV, and may move the onsets by as much."]}, "run_times": {"this_property": ["HSE06 single point with band energies (12 atoms, 3×3×3 k-mesh, bands at 6 k-points): 18 s on 16 vCPUs (AMD EPYC).", "r²SCAN+rVV10 single point with independent-particle optics, 2 runs (12 atoms, 64 k-points): 20 s (1 k-point for the optics, 32 empty bands) and 93 s (56 empty bands) on 4 vCPUs (AMD EPYC).", "Together these used 12 vCPU-minutes."]}}